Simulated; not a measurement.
{"formula": "La3Ag4Si2", "space_group": "C2/m", "property": "Bader charges", "method": {"name": "r²SCAN, with Bader's analysis of the density", "program": "our DFT code", "known_error": "In our tests on over 100 crystals, our DFT code's and VASP's mean charges of an element differed by 0.01 e in the median, and by about 0.3 e at most, in perchlorates, where our DFT code's match a calculation with all the electrons."}, "notes": ["A Bader charge is not an oxidation state: in a salt it's usually smaller, and in an alloy it also counts how the atoms share the space.", "Our own script averages the atoms' charges, and gives any maximum of the density on a bond between two like atoms of a non-metal or metalloid to those atoms.", "Electrons between the atoms, as in an electride, count as an atom's unless the density has a maximum there."], "structure": {"cell": {"a": 11.333, "b": 4.515, "c": 8.986, "beta": 109}, "sites": [["La", "2a", 0, 0, 0], ["La", "4i", 0.332, 0, 0.3411], ["Ag", "4i", 0.0546, 0, 0.3818], ["Ag", "4i", 0.2853, 0, 0.9375], ["Si", "4i", 0.3937, 0, 0.7226]], "relaxed_in": "r²SCAN", "starting_structure": "a calculated one from the Alexandria database"}, "values": {"mean_charges_e": {"La": 1.58, "Ag": -0.71, "Si": -0.95}, "mean_basin_volumes_Å3": {"La": 23.0, "Ag": 24.4, "Si": 25.5}}, "ground_state": {"method": "r²SCAN", "program": "our DFT code", "energy_above_hull_meV_per_atom": 29, "magnetic_order": "none"}, "run_times": {"this_property": ["Our DFT code, r²SCAN single point with Bader charges (9 atoms, 480 k-points): 9 s on 16 vCPUs (AMD EPYC)."]}}